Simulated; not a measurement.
{"formula": "CsCuZrS3", "space_group": "Cmcm", "property": "relaxed structure and ground state", "method": {"name": "optB86b-vdW", "program": "VASP 6.6.1", "in_general": "The crystal is relaxed with density functional theory in VASP, a plane-wave PAW code, using optB86b-vdW, a nonlocal van der Waals functional, with spin. DFT starts from a learned potential's guess (PET-MAD or PET-OMat) where that lies near the starting structure, and from the starting structure too where the guess goes far. A few collinear magnetic orders are tried wherever a moment survives, and the relaxation keeps the starting symmetry unless such an order lowers it. All this is at 0 K, for perfectly ordered crystals, without zero-point energy, spin–orbit coupling or a Hubbard U. VASP gives the energies, forces and stresses, and our own optimiser moves the atoms and the cell, with the stress corrected for the finite cutoff."}, "values": {"volume_Å3_per_atom": 23.46, "density_g_per_cm3": 4.53, "formation_energy_eV_per_atom": -1.394, "band_gap_eV": 0.64, "least_direct_gap_eV": 0.64, "magnetic_order": "none"}, "structure": {"cell": {"a": 3.763, "b": 15.276, "c": 9.796}, "sites": [["Cs", "4c", 0, 0.2574, 0.25], ["Cu", "4c", 0, 0.5346, 0.25], ["Zr", "4a", 0, 0, 0], ["S", "4c", 0, 0.9439, 0.25], ["S", "8f", 0, 0.3873, 0.5504]], "relaxed_in": "optB86b-vdW", "starting_structure": "a calculated one from the Alexandria database", "before_relaxation": {"space_group": "Cmcm", "cell": {"a": 3.808, "b": 15.649, "c": 9.885}, "sites": [["Cs", "4c", 0, 0.2571, 0.25], ["Cu", "4c", 0, 0.532, 0.25], ["Zr", "4a", 0, 0, 0], ["S", "4c", 0, 0.9441, 0.25], ["S", "8f", 0, 0.3905, 0.5526]]}}, "notes_on_the_results": {"notes": ["Relaxed CsCuZrS₃: space group Cmcm, 12 atoms in the primitive cell, 23.46 Å³ per atom, 4.53 g/cm³", "Neighbours: Cs has 8 S (2 at 3.42, 4 at 3.50 and 2 at 3.55 Å). Cu has 4 S (2 at 2.29 and 2 at 2.34 Å) and 4 Zr at 3.13 Å [CuS₄ tetrahedron, angles 107 to 117°]. Zr has 6 S (2 at 2.59 and 4 at 2.60 Å) and 4 Cu at 3.13 Å [ZrS₆ octahedron]. S1 has 2 Cu at 2.34 Å (107° apart), 2 Zr at 2.59 Å and 2 Cs at 3.42 Å. S2 has 1 Cu at 2.29 Å, 2 Zr at 2.60 Å and 3 Cs (2 at 3.50 and 1 at 3.55 Å). The shortest Cs–Cs distance is 3.76 Å, Cu–Cu 3.76 Å, Zr–Zr 3.76 Å and Cs–Cu 3.89 Å.", "Formation energy: −1.394 eV per atom, from bcc Cs (space group Im-3m), fcc Cu (space group Fm-3m), hcp Zr (space group P6_3/mmc) and orthorhombic S₈ (space group Fddd).", "Magnetism: no moments survive from a start with parallel spins.", "Band gap (optB86b-vdW): 0.64 eV, direct, at Γ."]}, "run_times": {"this_calculation": ["The learned potential PET-MAD, first guess at the structure, which DFT may not use (12 atoms): 10 s on 4 vCPUs (Intel Xeon).", "VASP, optB86b-vdW single point, 2 runs (12 atoms): 68 s (20 k-points, spin-polarised, light settings) and 2.4 min (80 k-points) on 16 vCPUs (Intel Xeon).", "The learned potential PET-OMat, finite-difference Hessian to precondition DFT's relaxation (12 atoms): 8 s on 4 vCPUs (AMD EPYC).", "VASP, optB86b-vdW relaxation (12 atoms, 48 k-points, 4 steps): 4.0 min on 16 vCPUs (Intel Xeon).", "VASP, optB86b-vdW single point with band energies (12 atoms, 80 k-points, bands at 122 k-points): 3.2 min on 16 vCPUs (Intel Xeon).", "Together these used 2.9 vCPU-hours."]}}